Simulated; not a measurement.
{"material": "ScCo on Si(001)", "family": "metallic compounds on silicon and germanium", "design": {"semiconductor": "Si", "face": "(001)", "contact": "ScCo"}, "name": "ScCo on Si(001)", "semiconductor": "Si", "semiconductor_face": "(001)", "contact": "ScCo", "contact_structure": "relaxed from COD 1523971", "contact_space_group": "Pm-3m", "spin": "none, so any magnetic order is left out", "terminating_element": null, "segregated_element": null, "method": "Periodic cells of alternating semiconductor and contact, each with two interfaces and its own orientation of the contact, which takes the strain. The learned potential PET-MAD chose each cell's endings and arrangement. Our DFT code then relaxed all but the semiconductor's middle in r²SCAN (PAW, 480 eV). A barrier joins r²SCAN's Fermi level to the bulk's HSE06 band edges through the electrostatic potential in that middle, with spin–orbit coupling in the valence edge. It and the interface energy are means of the cell's two interfaces. The interface energy is against the bulk semiconductor and the strained contact, whose strain energy is the learned potential's, at the chemical potentials given, which are in the middle of any range that is left free, and against the pure element for any added atoms. That with no reservoir has each cell at the potentials that favour it least, of those that the two crystals allow. A relaxation has settled once its forces are under 0.12 eV/Å and the next step promises under 0.03 eV, or once they are under 0.35 eV/Å and two steps have gained under 0.03 eV.", "check_against_measurements": {"summary": "This method failed its comparison with measurements on such contacts. Against published barriers of 12 compound contacts on Si and Ge, half of them sputtered nitrides and most with one reading, it was 0.30 eV off (root mean square). The difference between two contacts was 0.36 eV off, which is worse than the 0.26 eV of predicting none, and had the right sign in only 7 of 18 pairs that differ by 0.2 eV or more. Three of the nitrides, including the worst miss, had an amorphous layer at the interface, which the calculation lacks, but it fails without them too. SiGe and interface energies are unchecked. So these values are this method's, and aren't known to be a real contact's.", "properties": {}}, "notes": ["every interface is clean and at 0 K; the search lets the outer 3 to 4 Å of each crystal mix, which for a reactive metal can take up most or all of the contact, as that may be only 11 Å thick", "the search is short and can miss the lowest arrangement, and the barriers have no image lowering or band bending", "the k-mesh is shifted to leave out the zone's centre, so states at a band's very edge aren't sampled; a negative barrier means that the Fermi level lies in the band, and its size is rough", "VASP supplied the band edges' small steps from the k-mesh to the true extrema, and the spin–orbit shift"], "caution": "Some of these results are doubtful; see the notes after them.", "electron_barrier_eV": 0.18, "hole_barrier_eV": 0.94, "hse06_band_gap_eV": 1.12, "interface_energy_J_per_m2": -0.52, "interface_energy_with_no_reservoir_J_per_m2": -0.46, "values_are": "means over the cells", "cells_without_a_result": 0, "barrier_standard_error_eV": 0.1, "barrier_standard_error_is": "from the 0.14 eV by which such a contact's cells usually scatter", "chemical_potentials_against_the_elements_eV": {"Si": 0.0, "Sc": -0.32, "Co": -0.32}, "cells": [{"contact_face": "(110)", "contact_strains_percent": [6.1, 0.1], "area_angstrom2": 88.8, "formula": "Co40Sc42Si109", "electron_barrier_eV": 0.11, "hole_barrier_eV": 1.0, "interface_energy_J_per_m2": -0.67, "rough_electron_barriers_at_the_semiconductors_upper_and_lower_faces_from_the_field_in_its_middle_eV": [0.2, 0.03], "depth_of_the_deepest_atom_whose_bonding_differs_from_the_bulks_angstrom": 4.1, "k_mesh": [6, 2, 1], "largest_force_eV_per_angstrom": 0.108, "relaxation_settled": true, "thickest_mixed_layer_angstrom": 3.7, "contact_atoms": 82, "contact_atoms_over_3.6_angstrom_from_the_semiconductors": 33, "structure_from_the_learned_potential": {"lattice_angstrom": [[3.846, 3.846, 0.0], [-11.539, 11.539, 0.0], [-0.876, 0.855, 37.562]], "species": ["Sc", "Sc", "Co", "Sc", "Sc", "Sc", "Co", "Co", "Co", "Sc", "Co", "Co", "Si", "Si", "Si", "Si", "Si", "Si", "Sc", "Co", "Co", "Co", "Co", "Co", "Co", "Sc", "Sc", "Sc", "Sc", "Sc", "Sc", "Si", "Si", "Si", "Si", "Si", "Si", "Si", "Si", "Si", "Si", "Si", "Si", "Si", "Si", "Si", "Si", "Si", "Si", "Si", "Si", "Si", "Si", "Si", "Si", "Si", "Si", "Si", "Si", "Si", "Si", "Si", "Si", "Si", "Si", "Si", "Si", "Si", "Si", "Si", "Si", "Si", "Si", "Si", "Si", "Si", "Si", "Si", "Si", "Si", "Si", "Si", "Si", "Si", "Si", "Si", "Si", "Si", "Si", "Si", "Si", "Si", "Si", "Si", "Si", "Si", "Si", "Si", "Si", "Si", "Si", "Si", "Si", "Si", "Si", "Si", "Si", "Si", "Si", "Si", "Si", "Si", "Si", "Si", "Si", "Si", "Si", "Si", "Si", "Si", "Si", "Sc", "Si", "Si", "Si", "Si", "Si", "Co", "Si", "Si", "Sc", "Sc", "Sc", "Co", "Sc", "Co", "Co", "Si", "Si", "Si", "Si", "Si", "Si", "Co", "Sc", "Co", "Co", "Co", "Sc", "Sc", "Co", "Co", "Sc", "Sc", "Sc", "Co", "Co", "Co", "Co", "Co", "Co", "Sc", "Sc", "Sc", "Sc", "Sc", "Sc", "Co", "Co", "Co", "Co", "Co", "Co", "Sc", "Sc", "Sc", "Sc", "Sc", "Sc", "Co", "Co", "Co", "Co", "Co", "Co", "Sc", "Sc", "Sc", "Sc", "Sc", "Sc"], "cartesian_positions_angstrom": [[-4.522, 6.947, -15.211], [1.686, 5.769, -14.948], [-2.502, 8.932, -15.018], [-9.922, 12.83, -14.916], [-7.524, 7.555, -14.776], [-6.898, 12.207, -14.713], [-0.05, 3.566, -14.784], [-7.993, 14.942, -14.757], [-3.437, 4.546, -14.814], [-1.369, 6.475, -14.738], [-8.767, 10.101, -14.673], [-4.962, 9.285, -14.122], [1.729, 3.537, -13.381], [-1.753, 4.097, -13.37], [-6.944, 9.806, -13.325], [-10.238, 10.726, -13.166], [-4.975, 5.195, -13.183], [-3.252, 7.879, -13.198], [-0.268, 1.699, -12.629], [0.14, 4.847, -12.482], [-3.191, 9.922, -12.529], [0.172, 7.154, -12.473], [-8.274, 13.809, -12.389], [-3.02, 5.823, -12.458], [-8.206, 11.258, -12.182], [-5.244, 12.038, -12.028], [-5.493, 7.923, -11.648], [-1.808, 7.944, -10.82], [1.787, 3.666, -10.658], [-1.853, 3.95, -10.671], [-10.191, 11.303, -10.557], [-7.618, 9.871, -10.446], [-7.84, 12.82, -10.438], [0.045, 5.892, -10.412], [-3.722, 10.032, -10.391], [-3.69, 6.062, -10.245], [-0.15, 1.856, -9.952], [-5.69, 9.702, -9.035], [-5.721, 13.211, -8.952], [-5.699, 5.971, -8.882], [-1.831, 5.904, -8.786], [-9.604, 13.295, -8.715], [1.744, 5.778, -8.694], [-5.732, 7.837, -7.523], [-9.655, 11.334, -7.484], [-5.731, 11.453, -7.471], [-1.888, 7.846, -7.491], [1.897, 3.779, -7.448], [-1.938, 3.919, -7.447], [-7.649, 7.7, -6.131], [-7.691, 11.51, -6.148], [-3.852, 3.879, -6.104], [-3.832, 7.72, -6.142], [-11.549, 11.522, -6.112], [-0.017, 3.83, -6.104], [-7.693, 9.616, -4.76], [-7.693, 13.462, -4.76], [-3.846, 5.77, -4.76], [-3.846, 9.616, -4.76], [0.0, 1.923, -4.76], [0.0, 5.77, -4.76], [-5.77, 5.77, -3.4], [-5.77, 9.616, -3.4], [-1.923, 1.923, -3.4], [-1.923, 5.77, -3.4], [-9.616, 9.616, -3.4], [-9.616, 13.462, -3.4], [-5.77, 7.693, -2.04], [-5.77, 11.539, -2.04], [-1.923, 3.846, -2.04], [-1.923, 7.693, -2.04], [-9.616, 11.539, -2.04], [1.923, 3.846, -2.04], [-3.846, 3.846, -0.68], [-3.846, 7.693, -0.68], [-11.539, 11.539, -0.68], [0.0, 3.846, -0.68], [-7.693, 7.693, -0.68], [-7.693, 11.539, -0.68], [-3.846, 5.77, 0.68], [-3.846, 9.616, 0.68], [0.0, 1.923, 0.68], [0.0, 5.77, 0.68], [-7.693, 9.616, 0.68], [-7.693, 13.462, 0.68], [-1.923, 1.923, 2.04], [-1.923, 5.77, 2.04], [-9.616, 9.616, 2.04], [-9.616, 13.462, 2.04], [-5.77, 5.77, 2.04], [-5.77, 9.616, 2.04], [-1.923, 3.846, 3.4], [-1.923, 7.693, 3.4], [-9.616, 11.539, 3.4], [1.923, 3.846, 3.4], [-5.77, 7.693, 3.4], [-5.77, 11.539, 3.4], [-11.539, 11.539, 4.76], [0.0, 3.846, 4.76], [-7.693, 7.693, 4.76], [-7.693, 11.539, 4.76], [-3.846, 3.846, 4.76], [-3.846, 7.693, 4.76], [0.055, 1.919, 6.114], [0.069, 5.778, 6.098], [-7.727, 9.621, 6.133], [-7.708, 13.453, 6.127], [-3.885, 5.778, 6.109], [-3.917, 9.602, 6.144], [-1.898, 5.793, 7.358], [-1.84, 1.94, 7.469], [-5.833, 5.76, 7.481], [-5.815, 13.395, 7.498], [-5.838, 9.622, 7.534], [-9.594, 13.417, 7.535], [-1.708, 3.907, 8.763], [2.013, 3.857, 8.824], [-1.825, 7.618, 8.867], [-9.601, 11.438, 8.894], [-6.04, 7.704, 8.869], [-5.86, 11.517, 8.949], [-3.919, 5.938, 9.442], [0.2, 6.829, 9.972], [-7.693, 15.299, 10.249], [0.166, 4.312, 10.17], [-7.769, 11.008, 10.315], [-4.001, 11.527, 10.45], [-2.298, 4.487, 10.923], [-5.233, 7.996, 11.105], [-2.042, 6.775, 11.192], [-9.489, 13.125, 11.349], [-6.239, 13.006, 11.514], [-1.084, 2.351, 11.724], [-7.09, 9.331, 11.778], [-2.66, 9.367, 11.783], [-0.223, 5.645, 11.941], [-3.956, 6.4, 12.041], [-4.13, 4.121, 12.253], [-5.062, 10.239, 12.349], [1.136, 3.958, 12.626], [-7.782, 15.227, 12.611], [-8.208, 11.02, 12.74], [-2.113, 4.992, 13.168], [-9.962, 11.142, 14.118], [-5.322, 7.844, 13.982], [-6.412, 10.631, 14.06], [-0.4, 4.274, 14.289], [-3.554, 9.874, 14.145], [-8.381, 8.593, 14.153], [1.039, 6.404, 14.324], [-4.177, 5.302, 14.232], [2.468, 3.994, 14.459], [0.544, 1.973, 14.431], [-2.219, 7.432, 14.239], [-7.824, 13.09, 14.381], [-3.772, 7.573, 16.253], [-0.497, 6.945, 16.328], [-6.896, 8.255, 16.256], [-9.392, 13.323, 16.49], [-6.185, 12.693, 16.31], [-1.079, 2.395, 16.437], [-5.652, 5.704, 16.351], [-2.373, 4.963, 16.192], [-4.992, 10.135, 16.296], [-11.315, 11.384, 16.579], [-8.157, 10.788, 16.336], [0.855, 4.312, 16.566], [-3.989, 5.294, 18.396], [-0.841, 4.714, 18.52], [-3.429, 9.82, 18.394], [-9.648, 11.071, 18.555], [-6.577, 10.465, 18.464], [2.464, 4.009, 18.607], [-2.125, 7.175, 18.35], [-2.717, 2.829, 18.512], [-5.301, 7.914, 18.421], [-7.778, 12.944, 18.555], [-8.48, 8.562, 18.434], [0.495, 2.101, 18.62], [-0.602, 6.959, 20.563], [-1.112, 2.468, 20.729], [-3.695, 7.541, 20.496], [-6.156, 12.745, 20.674], [-6.967, 8.166, 20.474], [-9.281, 13.279, 20.674], [-2.449, 5.057, 20.62], [0.829, 4.396, 20.597], [-5.648, 5.546, 20.401], [-8.058, 10.733, 20.73], [-4.982, 10.17, 20.526], [-11.273, 11.372, 20.638]]}, "structure_relaxed_in_r2scan": {"lattice_angstrom": [[3.846, 3.846, 0.0], [-11.539, 11.539, 0.0], [-0.899, 0.865, 37.55]], "species": ["Sc", "Sc", "Co", "Sc", "Sc", "Sc", "Co", "Co", "Co", "Sc", "Co", "Co", "Si", "Si", "Si", "Si", "Si", "Si", "Sc", "Co", "Co", "Co", "Co", "Co", "Co", "Sc", "Sc", "Sc", "Sc", "Sc", "Sc", "Si", "Si", "Si", "Si", "Si", "Si", "Si", "Si", "Si", "Si", "Si", "Si", "Si", "Si", "Si", "Si", "Si", "Si", "Si", "Si", "Si", "Si", "Si", "Si", "Si", "Si", "Si", "Si", "Si", "Si", "Si", "Si", "Si", "Si", "Si", "Si", "Si", "Si", "Si", "Si", "Si", "Si", "Si", "Si", "Si", "Si", "Si", "Si", "Si", "Si", "Si", "Si", "Si", "Si", "Si", "Si", "Si", "Si", "Si", "Si", "Si", "Si", "Si", "Si", "Si", "Si", "Si", "Si", "Si", "Si", "Si", "Si", "Si", "Si", "Si", "Si", "Si", "Si", "Si", "Si", "Si", "Si", "Si", "Si", "Si", "Si", "Si", "Si", "Si", "Si", "Sc", "Si", "Si", "Si", "Si", "Si", "Co", "Si", "Si", "Sc", "Sc", "Sc", "Co", "Sc", "Co", "Co", "Si", "Si", "Si", "Si", "Si", "Si", "Co", "Sc", "Co", "Co", "Co", "Sc", "Sc", "Co", "Co", "Sc", "Sc", "Sc", "Co", "Co", "Co", "Co", "Co", "Co", "Sc", "Sc", "Sc", "Sc", "Sc", "Sc", "Co", "Co", "Co", "Co", "Co", "Co", "Sc", "Sc", "Sc", "Sc", "Sc", "Sc", "Co", "Co", "Co", "Co", "Co", "Co", "Sc", "Sc", "Sc", "Sc", "Sc", "Sc"], "cartesian_positions_angstrom": [[-4.485, 6.919, -15.197], [1.726, 5.745, -14.932], [-2.458, 8.908, -15.022], [-9.941, 12.848, -14.938], [-7.492, 7.551, -14.756], [-6.926, 12.276, -14.687], [-0.074, 3.566, -14.767], [-7.946, 14.956, -14.728], [-3.393, 4.506, -14.819], [-1.328, 6.45, -14.719], [-8.78, 10.145, -14.702], [-4.938, 9.281, -14.238], [1.74, 3.519, -13.369], [-1.749, 4.072, -13.345], [-6.919, 9.85, -13.398], [-10.18, 10.753, -13.14], [-4.949, 5.172, -13.168], [-3.247, 7.886, -13.198], [-0.254, 1.689, -12.637], [0.136, 4.83, -12.467], [-3.148, 9.919, -12.529], [0.163, 7.155, -12.44], [-8.215, 13.843, -12.349], [-2.987, 5.825, -12.455], [-8.161, 11.284, -12.126], [-5.174, 12.036, -12.095], [-5.54, 7.999, -11.718], [-1.868, 7.938, -10.804], [1.789, 3.66, -10.645], [-1.852, 3.937, -10.651], [-10.18, 11.314, -10.536], [-7.654, 9.847, -10.424], [-7.815, 12.827, -10.426], [0.024, 5.89, -10.433], [-3.745, 10.082, -10.406], [-3.728, 6.066, -10.266], [-0.142, 1.855, -9.93], [-5.717, 9.704, -9.036], [-5.738, 13.197, -8.935], [-5.718, 5.976, -8.89], [-1.869, 5.904, -8.792], [-9.601, 13.289, -8.693], [1.728, 5.771, -8.696], [-5.741, 7.836, -7.529], [-9.663, 11.326, -7.473], [-5.735, 11.44, -7.46], [-1.9, 7.839, -7.497], [1.896, 3.778, -7.44], [-1.941, 3.91, -7.45], [-7.653, 7.7, -6.126], [-7.696, 11.508, -6.143], [-3.858, 3.876, -6.112], [-3.837, 7.718, -6.143], [-11.553, 11.527, -6.109], [-0.022, 3.827, -6.107], [-7.693, 9.616, -4.76], [-7.693, 13.462, -4.76], [-3.846, 5.77, -4.76], [-3.846, 9.616, -4.76], [0.0, 1.923, -4.76], [0.0, 5.77, -4.76], [-5.77, 5.77, -3.4], [-5.77, 9.616, -3.4], [-1.923, 1.923, -3.4], [-1.923, 5.77, -3.4], [-9.616, 9.616, -3.4], [-9.616, 13.462, -3.4], [-5.77, 7.693, -2.04], [-5.77, 11.539, -2.04], [-1.923, 3.846, -2.04], [-1.923, 7.693, -2.04], [-9.616, 11.539, -2.04], [1.923, 3.846, -2.04], [-3.846, 3.846, -0.68], [-3.846, 7.693, -0.68], [-11.539, 11.539, -0.68], [0.0, 3.846, -0.68], [-7.693, 7.693, -0.68], [-7.693, 11.539, -0.68], [-3.846, 5.77, 0.68], [-3.846, 9.616, 0.68], [0.0, 1.923, 0.68], [0.0, 5.77, 0.68], [-7.693, 9.616, 0.68], [-7.693, 13.462, 0.68], [-1.923, 1.923, 2.04], [-1.923, 5.77, 2.04], [-9.616, 9.616, 2.04], [-9.616, 13.462, 2.04], [-5.77, 5.77, 2.04], [-5.77, 9.616, 2.04], [-1.923, 3.846, 3.4], [-1.923, 7.693, 3.4], [-9.616, 11.539, 3.4], [1.923, 3.846, 3.4], [-5.77, 7.693, 3.4], [-5.77, 11.539, 3.4], [-11.539, 11.539, 4.76], [0.0, 3.846, 4.76], [-7.693, 7.693, 4.76], [-7.693, 11.539, 4.76], [-3.846, 3.846, 4.76], [-3.846, 7.693, 4.76], [0.042, 1.92, 6.115], [0.064, 5.767, 6.097], [-7.723, 9.622, 6.135], [-7.708, 13.453, 6.126], [-3.9, 5.782, 6.097], [-3.919, 9.602, 6.142], [-1.914, 5.779, 7.335], [-1.854, 1.923, 7.481], [-5.838, 5.751, 7.478], [-5.814, 13.397, 7.502], [-5.832, 9.622, 7.539], [-9.6, 13.417, 7.532], [-1.705, 3.911, 8.75], [1.996, 3.847, 8.846], [-1.808, 7.589, 8.837], [-9.607, 11.439, 8.897], [-6.05, 7.703, 8.869], [-5.857, 11.52, 8.958], [-3.93, 5.951, 9.472], [0.212, 6.814, 9.943], [-7.687, 15.326, 10.276], [0.14, 4.253, 10.191], [-7.773, 11.045, 10.309], [-3.984, 11.518, 10.461], [-2.293, 4.451, 10.915], [-5.232, 7.996, 11.121], [-2.028, 6.767, 11.201], [-9.459, 13.192, 11.376], [-6.226, 12.999, 11.559], [-1.073, 2.316, 11.784], [-7.079, 9.368, 11.714], [-2.692, 9.376, 11.837], [-0.178, 5.676, 11.907], [-3.943, 6.429, 12.054], [-4.136, 4.148, 12.232], [-5.071, 10.263, 12.389], [1.12, 3.948, 12.636], [-7.724, 15.232, 12.646], [-8.187, 11.053, 12.732], [-2.1, 5.015, 13.137], [-9.916, 11.12, 14.159], [-5.321, 7.831, 13.984], [-6.432, 10.643, 14.1], [-0.422, 4.289, 14.291], [-3.572, 9.882, 14.185], [-8.375, 8.607, 14.155], [1.036, 6.433, 14.31], [-4.164, 5.292, 14.238], [2.473, 3.986, 14.449], [0.55, 1.978, 14.433], [-2.221, 7.436, 14.235], [-7.809, 13.093, 14.389], [-3.778, 7.58, 16.258], [-0.479, 6.945, 16.336], [-6.907, 8.239, 16.268], [-9.386, 13.326, 16.491], [-6.18, 12.691, 16.332], [-1.059, 2.417, 16.442], [-5.656, 5.703, 16.34], [-2.369, 4.974, 16.207], [-4.994, 10.142, 16.298], [-11.304, 11.389, 16.574], [-8.149, 10.787, 16.348], [0.871, 4.317, 16.545], [-3.988, 5.312, 18.384], [-0.824, 4.706, 18.515], [-3.418, 9.814, 18.402], [-9.646, 11.081, 18.568], [-6.575, 10.459, 18.472], [2.459, 4.037, 18.603], [-2.107, 7.192, 18.346], [-2.708, 2.812, 18.499], [-5.308, 7.909, 18.416], [-7.777, 12.957, 18.562], [-8.486, 8.561, 18.462], [0.507, 2.122, 18.61], [-0.598, 6.951, 20.567], [-1.122, 2.469, 20.708], [-3.681, 7.529, 20.487], [-6.158, 12.768, 20.696], [-6.952, 8.165, 20.492], [-9.292, 13.315, 20.669], [-2.444, 5.045, 20.597], [0.83, 4.405, 20.605], [-5.635, 5.543, 20.406], [-8.039, 10.761, 20.772], [-4.976, 10.151, 20.538], [-11.272, 11.397, 20.628]]}}, {"contact_face": "(110)", "contact_strains_percent": [6.1, 0.1], "area_angstrom2": 88.8, "formula": "Co42Sc44Si114", "electron_barrier_eV": 0.24, "hole_barrier_eV": 0.88, "interface_energy_J_per_m2": -0.37, "rough_electron_barriers_at_the_semiconductors_upper_and_lower_faces_from_the_field_in_its_middle_eV": [0.13, 0.34], "depth_of_the_deepest_atom_whose_bonding_differs_from_the_bulks_angstrom": 4.1, "k_mesh": [4, 2, 1], "largest_force_eV_per_angstrom": 0.083, "relaxation_settled": true, "thickest_mixed_layer_angstrom": 3.4, "contact_atoms": 86, "contact_atoms_over_3.6_angstrom_from_the_semiconductors": 36, "structure_from_the_learned_potential": {"lattice_angstrom": [[7.693, 0.0, 0.0], [0.0, 11.539, 0.0], [1.092, 4.477, 39.621]], "species": ["Sc", "Co", "Sc", "Co", "Sc", "Sc", "Co", "Co", "Sc", "Co", "Sc", "Co", "Si", "Co", "Sc", "Si", "Si", "Co", "Co", "Sc", "Sc", "Si", "Co", "Sc", "Si", "Co", "Co", "Sc", "Sc", "Si", "Si", "Si", "Sc", "Si", "Si", "Sc", "Si", "Si", "Si", "Si", "Si", "Si", "Si", "Si", "Si", "Si", "Si", "Si", "Si", "Si", "Si", "Si", "Si", "Si", "Si", "Si", "Si", "Si", "Si", "Si", "Si", "Si", "Si", "Si", "Si", "Si", "Si", "Si", "Si", "Si", "Si", "Si", "Si", "Si", "Si", "Si", "Si", "Si", "Si", "Si", "Si", "Si", "Si", "Si", "Si", "Si", "Si", "Si", "Si", "Si", "Si", "Si", "Si", "Si", "Si", "Si", "Si", "Si", "Si", "Si", "Si", "Si", "Si", "Si", "Si", "Si", "Si", "Si", "Si", "Si", "Si", "Si", "Si", "Si", "Si", "Si", "Si", "Si", "Si", "Si", "Si", "Si", "Si", "Si", "Si", "Si", "Si", "Si", "Si", "Si", "Si", "Si", "Sc", "Sc", "Sc", "Sc", "Sc", "Co", "Co", "Co", "Co", "Co", "Co", "Si", "Si", "Sc", "Si", "Si", "Si", "Si", "Si", "Si", "Co", "Co", "Co", "Co", "Sc", "Sc", "Sc", "Sc", "Co", "Sc", "Sc", "Co", "Co", "Co", "Co", "Co", "Co", "Co", "Sc", "Sc", "Sc", "Sc", "Sc", "Sc", "Co", "Co", "Co", "Co", "Co", "Co", "Sc", "Sc", "Sc", "Sc", "Sc", "Sc", "Co", "Co", "Co", "Co", "Co", "Co", "Sc", "Sc", "Sc", "Sc", "Sc", "Sc"], "cartesian_positions_angstrom": [[6.887, 9.375, -15.067], [4.453, 2.903, -14.859], [4.514, 11.5, -14.878], [4.411, 8.28, -14.898], [7.11, 3.777, -14.813], [4.352, 5.525, -14.847], [7.0, 6.532, -14.84], [1.84, 4.759, -14.886], [2.061, 1.963, -14.582], [1.908, 10.4, -14.655], [1.827, 7.448, -14.62], [7.334, 0.367, -14.075], [5.69, 7.364, -13.228], [5.47, 2.042, -13.084], [3.64, 9.416, -12.732], [1.394, 11.528, -12.708], [7.684, 2.18, -12.628], [0.028, 6.389, -12.454], [3.64, 6.595, -12.54], [7.678, 9.264, -12.462], [1.868, 4.455, -12.411], [5.78, 11.392, -12.411], [3.554, 0.493, -12.477], [5.824, 4.531, -12.112], [3.91, 2.608, -11.5], [1.794, 1.746, -11.194], [1.919, 10.371, -10.878], [1.889, 7.458, -10.812], [5.808, 7.527, -10.604], [3.809, 5.483, -10.508], [0.071, 5.466, -10.309], [0.129, 3.041, -10.307], [7.423, 0.337, -10.177], [3.801, 9.221, -10.021], [0.083, 9.249, -9.861], [4.032, 0.332, -9.974], [5.666, 2.392, -9.418], [1.947, 1.948, -8.935], [5.721, 5.622, -8.876], [2.013, 5.635, -8.849], [5.748, 9.721, -8.69], [1.995, 9.689, -8.607], [5.764, 0.224, -7.547], [5.777, 7.664, -7.507], [1.963, 7.63, -7.481], [5.745, 3.774, -7.489], [1.952, 3.773, -7.468], [1.893, 0.133, -7.4], [3.864, 0.038, -6.121], [3.85, 3.837, -6.105], [3.872, 7.674, -6.121], [-0.052, 0.022, -6.107], [0.002, 3.837, -6.14], [0.016, 7.671, -6.141], [3.846, 1.923, -4.76], [3.846, 5.77, -4.76], [3.846, 9.616, -4.76], [0.0, 1.923, -4.76], [0.0, 5.77, -4.76], [0.0, 9.616, -4.76], [5.77, 9.616, -3.4], [5.77, 1.923, -3.4], [5.77, 5.77, -3.4], [1.923, 9.616, -3.4], [1.923, 1.923, -3.4], [1.923, 5.77, -3.4], [5.77, 11.539, -2.04], [5.77, 3.846, -2.04], [5.77, 7.693, -2.04], [1.923, 11.539, -2.04], [1.923, 3.846, -2.04], [1.923, 7.693, -2.04], [0.0, 7.693, -0.68], [0.0, 0.0, -0.68], [0.0, 3.846, -0.68], [3.846, 7.693, -0.68], [3.846, 0.0, -0.68], [3.846, 3.846, -0.68], [0.0, 9.616, 0.68], [0.0, 1.923, 0.68], [0.0, 5.77, 0.68], [3.846, 9.616, 0.68], [3.846, 1.923, 0.68], [3.846, 5.77, 0.68], [1.923, 5.77, 2.04], [1.923, 9.616, 2.04], [1.923, 1.923, 2.04], [5.77, 5.77, 2.04], [5.77, 9.616, 2.04], [5.77, 1.923, 2.04], [1.923, 7.693, 3.4], [1.923, 11.539, 3.4], [1.923, 3.846, 3.4], [5.77, 7.693, 3.4], [5.77, 11.539, 3.4], [5.77, 3.846, 3.4], [3.846, 3.846, 4.76], [3.846, 7.693, 4.76], [3.846, 0.0, 4.76], [0.0, 3.846, 4.76], [0.0, 7.693, 4.76], [0.0, 0.0, 4.76], [3.86, 5.778, 6.134], [3.858, 9.596, 6.115], [3.872, 1.93, 6.115], [7.684, 5.778, 6.138], [7.668, 9.602, 6.116], [7.67, 1.931, 6.123], [1.93, 1.936, 7.424], [1.915, 9.55, 7.429], [1.93, 5.836, 7.477], [5.762, 9.533, 7.513], [5.764, 1.938, 7.534], [5.768, 5.806, 7.538], [1.885, 11.504, 8.679], [1.964, 3.874, 8.749], [5.701, 11.487, 8.801], [5.784, 3.887, 8.913], [1.924, 7.72, 8.908], [5.772, 7.67, 8.996], [7.697, 11.422, 10.046], [3.707, 11.465, 10.109], [0.124, 3.894, 10.175], [3.787, 3.942, 10.226], [3.812, 7.752, 10.339], [0.042, 7.644, 10.353], [7.636, 1.821, 11.36], [3.751, 1.879, 11.47], [7.6, 9.643, 11.648], [3.723, 9.678, 11.742], [0.398, 5.726, 11.779], [3.708, 5.894, 11.804], [5.679, 0.071, 11.977], [5.722, 3.673, 12.091], [1.845, 0.024, 12.487], [1.777, 3.375, 12.503], [1.733, 8.187, 13.074], [2.124, 5.606, 13.38], [7.517, 1.533, 13.583], [3.899, 1.82, 13.755], [4.712, 6.26, 13.795], [7.301, 10.175, 13.846], [3.91, 10.39, 13.962], [6.48, 8.026, 14.085], [3.901, 4.205, 14.243], [7.105, 5.418, 14.286], [5.87, 2.716, 14.598], [5.757, 0.302, 14.605], [4.164, 8.241, 14.52], [1.786, 1.705, 14.687], [1.663, 10.246, 14.979], [1.658, 4.332, 15.249], [0.236, 0.221, 15.775], [3.227, 2.978, 16.079], [5.605, 7.25, 16.247], [3.082, 9.032, 16.253], [3.073, 6.375, 16.199], [0.453, 8.038, 16.26], [3.322, 0.353, 16.32], [5.698, 9.886, 16.347], [5.538, 1.56, 16.487], [0.169, 2.617, 16.562], [5.439, 4.495, 16.622], [0.289, 5.435, 16.607], [1.719, 7.264, 18.396], [1.72, 1.435, 18.356], [6.861, 9.06, 18.453], [4.227, 5.43, 18.552], [6.754, 3.496, 18.629], [4.313, 10.972, 18.445], [6.818, 6.346, 18.634], [6.821, 0.463, 18.461], [4.24, 8.167, 18.503], [1.774, 4.413, 18.387], [4.23, 2.415, 18.559], [1.654, 10.121, 18.273], [0.443, 5.293, 20.656], [0.435, 11.03, 20.487], [5.539, 7.256, 20.658], [2.945, 3.442, 20.626], [5.531, 1.455, 20.579], [2.958, 9.196, 20.507], [5.495, 4.377, 20.686], [5.528, 10.071, 20.556], [2.925, 6.268, 20.626], [0.468, 2.457, 20.567], [2.958, 0.457, 20.517], [0.474, 8.254, 20.582], [6.804, 3.341, 22.675], [6.837, 9.151, 22.687], [4.243, 5.402, 22.779], [1.704, 1.406, 22.683], [4.226, 11.091, 22.69], [1.728, 7.273, 22.757], [4.194, 2.376, 22.73], [4.214, 8.2, 22.653], [1.728, 4.43, 22.873], [6.786, 0.404, 22.57], [1.716, 10.16, 22.647], [6.855, 6.366, 22.72]]}, "structure_relaxed_in_r2scan": {"lattice_angstrom": [[7.693, 0.0, 0.0], [0.0, 11.539, 0.0], [1.098, 4.478, 39.639]], "species": ["Sc", "Co", "Sc", "Co", "Sc", "Sc", "Co", "Co", "Sc", "Co", "Sc", "Co", "Si", "Co", "Sc", "Si", "Si", "Co", "Co", "Sc", "Sc", "Si", "Co", "Sc", "Si", "Co", "Co", "Sc", "Sc", "Si", "Si", "Si", "Sc", "Si", "Si", "Sc", "Si", "Si", "Si", "Si", "Si", "Si", "Si", "Si", "Si", "Si", "Si", "Si", "Si", "Si", "Si", "Si", "Si", "Si", "Si", "Si", "Si", "Si", "Si", "Si", "Si", "Si", "Si", "Si", "Si", "Si", "Si", "Si", "Si", "Si", "Si", "Si", "Si", "Si", "Si", "Si", "Si", "Si", "Si", "Si", "Si", "Si", "Si", "Si", "Si", "Si", "Si", "Si", "Si", "Si", "Si", "Si", "Si", "Si", "Si", "Si", "Si", "Si", "Si", "Si", "Si", "Si", "Si", "Si", "Si", "Si", "Si", "Si", "Si", "Si", "Si", "Si", "Si", "Si", "Si", "Si", "Si", "Si", "Si", "Si", "Si", "Si", "Si", "Si", "Si", "Si", "Si", "Si", "Si", "Si", "Si", "Si", "Sc", "Sc", "Sc", "Sc", "Sc", "Co", "Co", "Co", "Co", "Co", "Co", "Si", "Si", "Sc", "Si", "Si", "Si", "Si", "Si", "Si", "Co", "Co", "Co", "Co", "Sc", "Sc", "Sc", "Sc", "Co", "Sc", "Sc", "Co", "Co", "Co", "Co", "Co", "Co", "Co", "Sc", "Sc", "Sc", "Sc", "Sc", "Sc", "Co", "Co", "Co", "Co", "Co", "Co", "Sc", "Sc", "Sc", "Sc", "Sc", "Sc", "Co", "Co", "Co", "Co", "Co", "Co", "Sc", "Sc", "Sc", "Sc", "Sc", "Sc"], "cartesian_positions_angstrom": [[6.871, 9.38, -15.077], [4.526, 2.974, -14.832], [4.518, 11.487, -14.817], [4.417, 8.282, -14.912], [7.169, 3.796, -14.834], [4.402, 5.57, -14.89], [7.003, 6.524, -14.862], [1.947, 4.713, -14.969], [2.112, 1.978, -14.561], [1.864, 10.355, -14.618], [1.823, 7.43, -14.644], [7.294, 0.31, -13.942], [5.69, 7.379, -13.223], [5.46, 1.952, -13.12], [3.628, 9.363, -12.751], [1.415, 11.573, -12.687], [7.706, 2.211, -12.669], [0.021, 6.502, -12.43], [3.578, 6.651, -12.594], [7.737, 9.286, -12.504], [1.82, 4.51, -12.461], [5.746, 11.315, -12.291], [3.573, 0.456, -12.402], [5.79, 4.542, -12.161], [3.881, 2.603, -11.598], [1.818, 1.782, -11.182], [1.928, 10.474, -10.822], [1.892, 7.575, -10.775], [5.776, 7.618, -10.585], [3.779, 5.58, -10.552], [0.072, 5.56, -10.34], [0.165, 3.156, -10.403], [7.377, 0.488, -10.108], [3.819, 9.371, -10.046], [0.057, 9.385, -9.897], [4.075, 0.487, -9.826], [5.633, 2.693, -9.796], [1.88, 1.948, -8.922], [5.722, 5.642, -8.906], [2.006, 5.669, -8.866], [5.744, 9.715, -8.647], [1.975, 9.71, -8.59], [5.796, 0.198, -7.506], [5.773, 7.645, -7.51], [1.967, 7.644, -7.473], [5.717, 3.736, -7.602], [1.924, 3.788, -7.483], [1.892, 0.154, -7.375], [3.878, 0.026, -6.113], [3.853, 3.838, -6.142], [3.875, 7.675, -6.116], [-0.041, 0.007, -6.079], [-0.041, 3.838, -6.175], [0.01, 7.672, -6.143], [3.846, 1.923, -4.76], [3.846, 5.77, -4.76], [3.846, 9.616, -4.76], [0.0, 1.923, -4.76], [0.0, 5.77, -4.76], [0.0, 9.616, -4.76], [5.77, 9.616, -3.4], [5.77, 1.923, -3.4], [5.77, 5.77, -3.4], [1.923, 9.616, -3.4], [1.923, 1.923, -3.4], [1.923, 5.77, -3.4], [5.77, 11.539, -2.04], [5.77, 3.846, -2.04], [5.77, 7.693, -2.04], [1.923, 11.539, -2.04], [1.923, 3.846, -2.04], [1.923, 7.693, -2.04], [0.0, 7.693, -0.68], [0.0, 0.0, -0.68], [0.0, 3.846, -0.68], [3.846, 7.693, -0.68], [3.846, 0.0, -0.68], [3.846, 3.846, -0.68], [0.0, 9.616, 0.68], [0.0, 1.923, 0.68], [0.0, 5.77, 0.68], [3.846, 9.616, 0.68], [3.846, 1.923, 0.68], [3.846, 5.77, 0.68], [1.923, 5.77, 2.04], [1.923, 9.616, 2.04], [1.923, 1.923, 2.04], [5.77, 5.77, 2.04], [5.77, 9.616, 2.04], [5.77, 1.923, 2.04], [1.923, 7.693, 3.4], [1.923, 11.539, 3.4], [1.923, 3.846, 3.4], [5.77, 7.693, 3.4], [5.77, 11.539, 3.4], [5.77, 3.846, 3.4], [3.846, 3.846, 4.76], [3.846, 7.693, 4.76], [3.846, 0.0, 4.76], [0.0, 3.846, 4.76], [0.0, 7.693, 4.76], [0.0, 0.0, 4.76], [3.848, 5.78, 6.132], [3.846, 9.596, 6.123], [3.873, 1.928, 6.114], [7.678, 5.781, 6.139], [7.661, 9.602, 6.116], [7.667, 1.931, 6.121], [1.93, 1.94, 7.421], [1.898, 9.548, 7.443], [1.921, 5.852, 7.486], [5.754, 9.54, 7.516], [5.764, 1.942, 7.538], [5.756, 5.81, 7.53], [1.873, 11.512, 8.689], [1.948, 3.879, 8.74], [5.699, 11.493, 8.806], [5.772, 3.895, 8.901], [1.902, 7.728, 8.945], [5.749, 7.669, 8.993], [7.686, 11.403, 10.066], [3.7, 11.425, 10.108], [0.115, 3.914, 10.168], [3.768, 3.956, 10.214], [3.801, 7.749, 10.362], [-0.001, 7.631, 10.373], [7.624, 1.843, 11.378], [3.731, 1.874, 11.44], [7.504, 9.614, 11.686], [3.778, 9.674, 11.783], [0.319, 5.718, 11.804], [3.686, 5.91, 11.842], [5.671, 0.081, 11.956], [5.693, 3.703, 12.111], [1.808, -0.015, 12.452], [1.77, 3.404, 12.475], [1.736, 8.194, 13.091], [2.095, 5.642, 13.393], [7.481, 1.605, 13.595], [3.854, 1.857, 13.698], [4.725, 6.29, 13.798], [7.354, 10.157, 13.889], [3.887, 10.433, 13.982], [6.542, 7.994, 14.07], [3.888, 4.253, 14.23], [7.1, 5.367, 14.298], [5.779, 2.688, 14.648], [5.786, 0.282, 14.583], [4.223, 8.292, 14.515], [1.773, 1.722, 14.658], [1.685, 10.244, 14.991], [1.672, 4.3, 15.234], [0.289, 0.256, 15.756], [3.302, 2.973, 16.062], [5.64, 7.264, 16.238], [3.105, 9.05, 16.26], [3.089, 6.378, 16.143], [0.477, 8.041, 16.271], [3.343, 0.376, 16.301], [5.743, 9.912, 16.358], [5.583, 1.472, 16.528], [0.165, 2.624, 16.564], [5.439, 4.508, 16.618], [0.345, 5.438, 16.603], [1.744, 7.254, 18.407], [1.741, 1.452, 18.377], [6.876, 9.062, 18.47], [4.259, 5.42, 18.574], [6.786, 3.496, 18.637], [4.327, 10.996, 18.444], [6.846, 6.338, 18.613], [6.858, 0.455, 18.475], [4.27, 8.164, 18.481], [1.807, 4.418, 18.37], [4.262, 2.43, 18.551], [1.68, 10.121, 18.269], [0.451, 5.289, 20.677], [0.463, 11.04, 20.504], [5.57, 7.239, 20.649], [2.962, 3.443, 20.654], [5.548, 1.474, 20.592], [2.984, 9.191, 20.501], [5.523, 4.377, 20.701], [5.546, 10.08, 20.555], [2.951, 6.267, 20.628], [0.489, 2.47, 20.584], [2.984, 0.474, 20.518], [0.483, 8.234, 20.589], [6.789, 3.327, 22.689], [6.863, 9.148, 22.688], [4.261, 5.395, 22.811], [1.708, 1.4, 22.691], [4.242, 11.096, 22.685], [1.777, 7.281, 22.74], [4.2, 2.382, 22.764], [4.263, 8.194, 22.648], [1.739, 4.45, 22.918], [6.804, 0.417, 22.579], [1.747, 10.155, 22.635], [6.879, 6.347, 22.777]]}}], "notes_on_the_results": {"notes": ["at electron barriers under 0.11 eV the Fermi level is inside r²SCAN's own conduction band, whose electrons may hold the barrier up", "in all of its cells the two crystals have mixed, so the interface isn't abrupt: the barrier there is that of the mixed layer found, and not of the contact's own crystal and face, and the interface energy includes the heat of that reaction, as far as this thin cell and short search let it go", "the search could add or remove atoms at the chemical potentials given, as if from a reservoir, and the interface energy includes what that gained; had the two crystals been their only source, with pure elements left over, the same cells would give −0.46 J/m², or less if those elements reacted in turn"]}, "run_times": ["structure search with the learned potential PET-MAD, 4 runs (158 to 200 atoms): 546 to 1,083 s each on 16 vCPUs (AMD EPYC, Intel Xeon).", "r²SCAN relaxation in our DFT code, 2 runs (191 to 200 atoms): 313 to 318 s each on 16 vCPUs (AMD EPYC, Intel Xeon).", "r²SCAN single point in our DFT code (191 atoms): 1,671 s on 16 vCPUs (AMD EPYC).", "r²SCAN single point in our DFT code (200 atoms): 316 s on 16 vCPUs (AMD EPYC)."]}